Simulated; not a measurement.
{"formula": "Nb13V3", "space_group": "Amm2", "property": "Bader charges", "method": {"name": "r²SCAN, with Bader's analysis of the density", "program": "our DFT code", "known_error": "In our tests on over 100 crystals, our DFT code's and VASP's mean charges of an element differed by 0.01 e in the median, and by about 0.3 e at most, in perchlorates, where our DFT code's match a calculation with all the electrons."}, "notes": ["Sites are numbered by element in the order of the structure's list, and are given only where an element's atoms differ by 0.05 e or more.", "A Bader charge is not an oxidation state: in a salt it's usually smaller, and in an alloy it also counts how the atoms share the space.", "Our own script averages the atoms' charges, and gives any maximum of the density on a bond between two like atoms of a non-metal or metalloid to those atoms.", "Electrons between the atoms, as in an electride, count as an atom's unless the density has a maximum there.", "The remaining notes are on the crystal's structure and ground state.", "r²SCAN can give a metal moments that are too large, or that the real one lacks, and can choose the wrong order."], "structure": {"cell": {"a": 6.539, "b": 9.248, "c": 9.209}, "sites": [["Nb", "2a", 0, 0, 0], ["Nb", "2a", 0, 0, 0.4899], ["Nb", "2b", 0.5, 0, -0.0038], ["Nb", "4c", 0.2518, 0, 0.7429], ["Nb", "4d", 0, 0.2476, 0.2449], ["Nb", "4e", 0.5, 0.2469, 0.2447], ["Nb", "8f", 0.2519, 0.2486, 0.4949], ["V", "2b", 0.5, 0, 0.4947], ["V", "4c", 0.2508, 0, 0.2462]], "relaxed_in": "r²SCAN", "starting_structure": "a calculated one from the Alexandria database"}, "values": {"mean_charges_e": {"Nb": -0.04, "V": 0.18}, "charges_of_unlike_sites_e": {"Nb1": -0.04, "Nb2": -0.08, "Nb3": -0.02, "Nb4": -0.02, "Nb5": -0.01, "Nb6": -0.07, "Nb7": -0.05}, "mean_basin_volumes_Å3": {"Nb": 18.1, "V": 14.4}}, "ground_state": {"method": "r²SCAN", "program": "our DFT code", "energy_above_hull_meV_per_atom": 35, "magnetic_order": "antiferromagnetic"}, "run_times": {"this_property": ["Our DFT code, r²SCAN single point with Bader charges (32 atoms, 192 k-points, spin-polarised): 5.8 min on 16 vCPUs (Intel Xeon)."]}}